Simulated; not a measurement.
{"property": "binding energies and charge levels of a defect pair", "host": "monoclinic ZrO₂", "formula": "ZrO2", "space_group": "P2_1/c", "defect": "Ta on a site of Zr next to an interstitial H", "symbol": "Ta_Zr–H_i", "method": "The defects' values and the gaps are calculated by DFT, and not measured. The main ones are the hybrid HSE06's, with PBE0's and r²SCAN's beside them where those were obtained. The program is the DFT code, a plane-wave PAW code, at 420 eV, with one mean-value k-point in each supercell. In every functional the cell is held at r²SCAN's lattice, and the host's sites and the distances between them are r²SCAN's. At each charge r²SCAN relaxed many starts in the small cell (sites, bonds made or broken, spins and random moves), and the best of those in the main cell. HSE06 then relaxed the best few at the charges that might be stable, with further starts where a carrier might settle on one atom. PBE0, whose gap is wider, relaxed HSE06's lowest states again. Charged cells have Kumagai and Oba's correction (Phys. Rev. B 89, 195205), by our own code, with the static permittivity. Band edges are the perfect crystal's in the same functional, a hybrid's from a coarse mesh plus r²SCAN's change to a fine one, and they aren't shifted to the measured gap. As a check of the size, r²SCAN's lowest structures were relaxed again in the large cell. There is no spin–orbit coupling, dispersion term or vibrational energy. Each run's spin is collinear and fixed. Open shells with no net spin were tried only on dangling bonds in a covalent crystal, or where some moments had turned over by themselves. Holes on separate anions were mostly tried only with parallel spins, so their net spin is undecided.", "known_error": "Against 60 measured levels of pairs, most of them in Si and none a deep one in an oxide, this method's HSE06 missed by 0.09 eV on average and by at most 0.42, so close levels or spins may be in the wrong order, and 14 of the 60 came out metastable or at or beyond a band's edge. Against 18 measured binding energies HSE06 missed by 0.21 eV on average and by at most 0.74, nearly always binding too strongly. Other functionals' values weren't checked against measurements. Levels in wide-gap oxides and nitrides are probably less sure, since they move with the share of exact exchange. The large cell moved about 95% of r²SCAN's levels and bindings by 0.09 eV or less, though it tends to move a layered host's further. Searching 61 defects again, with three times the random moves, found a lower state in HSE06 for 5 of them, by 0.2 to 0.5 eV, and at 7 of 183 stable charges.", "definitions": "The two parts are nearest neighbours of their kinds of site, and an interstitial lies beside its partner or on an atom beside it. A binding energy is the separate parts' energy less the pair's, so it's positive where they attract. At a fixed charge the parts share it in the cheapest way that their counted states allow, which may leave a hole (h⁺) or an electron (e⁻) to the crystal. At a given Fermi level each has its own stable charge, and electrons come and go at that level. A neutral defect is the lowest of its neutral state and its charged ones with their carriers given to the crystal, at the band's edge or self-trapped. Each charge has the lowest sites, shape and spin that were found for it, so a level may join states on unlike sites. Levels are thermodynamic. Stable charges, structures and unlabelled values are HSE06's. A level at or just beyond an edge is of a localised state, and may lie inside the real gap, above all where HSE06's is too narrow. Another functional's values are for the same charges, from its own valence band, and may lie outside its own gap. They're left out where no such state was obtained in it, or its lowest isn't counted. A state isn't counted if a carrier has over 30% of its weight spread on the far half of the atoms, so shallow, hydrogen-like levels are missing, and such a donor or acceptor shows as charged across the gap. Nor is one in which the host breaks down at an extreme charge, by joining its anions with more holes than the parts bring or by further atoms leaving their sites, though most that have a milder charge's shape do count, as do most pairs with v_O at +2. Such states weren't searched in full. A state's energy is its cell's less the perfect cell's, with its electrons exchanged at the valence band's top and no reservoir for its atoms. Its nearest atoms are in Å from its middle. An atom's moment is the spin in its share of the cell, which can be a neighbour's dangling bond's. A small v is a vacancy.", "notes_with_values_in_HSE06_unless_they_name_another_method": ["Some of these results are doubtful; see the notes after them."], "band_gap_eV": {"HSE06": 5.21, "PBE0": 5.97, "r2SCAN": 4.16}, "binding_energies": {"at_fixed_charge": [{"reaction": "Ta_Zr(+1) + H_i(+1) → Ta_Zr–H_i(+2)", "binding_eV": {"HSE06": -0.11, "PBE0": -0.11, "r2SCAN": -0.11, "r2SCAN_in_the_large_cell": -0.11}}, {"reaction": "Ta_Zr(+1) + H_i(-1) → Ta_Zr–H_i(0)", "binding_eV": {"HSE06": 0.46, "PBE0": 0.47, "r2SCAN": 0.45, "r2SCAN_in_the_large_cell": 0.46}}, {"reaction": "Ta_Zr(0) + H_i(-1) → Ta_Zr–H_i(-1)", "binding_eV": {"HSE06": 0.13, "PBE0": 0.13, "r2SCAN": 0.14, "r2SCAN_in_the_large_cell": 0.15}}], "by_fermi_level_in_HSE06": [{"fermi_level": "the host's own trapped hole's", "reaction": "Ta_Zr(+1) + H_i(+1) → Ta_Zr–H_i(+2)", "doubt": "Undecided, since in HSE06 it would move by -0.7 eV with the rearranged states that aren't counted.", "binding_eV": {"HSE06": -0.11}}, {"fermi_level": "mid-gap", "reaction": "Ta_Zr(+1) + H_i(+1) → Ta_Zr–H_i(+2)", "binding_eV": {"HSE06": -0.11}}, {"fermi_level": "the conduction band's bottom", "reaction": "Ta_Zr(0) + H_i(-1) → Ta_Zr–H_i(-1)", "binding_eV": {"HSE06": 0.13}}], "between_neutral_defects_in_HSE06": {"binding_eV": {"HSE06": 2.04}, "with_their_carriers_in_the_crystal": []}}, "stable_charges_in_HSE06": [2, 0, -1], "charge_transition_levels": [{"transition": "(+2/0)", "above_valence_band_eV": {"HSE06": 3.71, "PBE0": 4.1, "r2SCAN": 2.95, "r2SCAN_in_the_large_cell": 2.94}, "below_conduction_band_in_HSE06_eV": 1.5}, {"transition": "(0/-1)", "above_valence_band_eV": {"HSE06": 4.9, "PBE0": 5.29, "r2SCAN": 4.18, "r2SCAN_in_the_large_cell": 4.17}, "below_conduction_band_in_HSE06_eV": 0.31}], "levels_of_metastable_charges_between": [{"transition": "(+2/+1)", "above_valence_band_eV": {"HSE06": 4.36, "r2SCAN": 3.69}, "below_conduction_band_in_HSE06_eV": 0.85}, {"transition": "(+1/0)", "above_valence_band_eV": {"HSE06": 3.06, "r2SCAN": 2.2}, "below_conduction_band_in_HSE06_eV": 2.15}], "parts_alone": {"Ta_Zr": {"stable_charges_in_HSE06": [1, 0], "charge_transition_levels": [{"transition": "(+1/0)", "above_valence_band_eV": {"HSE06": 4.57, "PBE0": 4.96, "r2SCAN": 3.87, "r2SCAN_in_the_large_cell": 3.87}, "below_conduction_band_in_HSE06_eV": 0.64}]}, "H_i": {"stable_charges_in_HSE06": [1, -1], "charge_transition_levels": [{"transition": "(+1/-1)", "above_valence_band_eV": {"HSE06": 4.0, "PBE0": 4.39, "r2SCAN": 3.23, "r2SCAN_in_the_large_cell": 3.23}, "below_conduction_band_in_HSE06_eV": 1.21}], "levels_of_metastable_charges_between": [{"transition": "(+1/0)", "above_valence_band_eV": {"HSE06": 5.01}, "below_conduction_band_in_HSE06_eV": 0.2}, {"transition": "(0/-1)", "above_valence_band_eV": {"HSE06": 2.99}, "below_conduction_band_in_HSE06_eV": 2.22}]}}, "states": [{"method": "HSE06", "charge": 2, "stable_for_fermi_levels_eV": [0.0, 3.71], "net_spin_μB": 0, "structure": "One H lies between the sites, with 1 O at 0.97 Å. One Ta lies on a 7-fold site of Zr, with 7 O at 1.94 to 2.22 Å. Those two atoms are 3.01 Å apart.", "energy_eV": {"HSE06": -5766.516}, "of_which_Kumagai_Oba_correction_eV": 0.342, "nearest_atoms": ["H -0.59 -0.14 1.38", "Ta 0.59 0.14 -1.38", "O -0.96 0.63 1.84", "O -0.55 1.54 -0.68", "O -1.56 -1.77 0.97", "O -1.03 -0.96 -1.63", "O 2.10 1.20 -2.28", "O -0.13 0.75 -3.20", "O 1.20 -1.27 -0.02", "O 1.65 -1.39 -2.56", "O 1.70 1.15 0.26", "O 0.82 -1.44 2.65", "Zr -2.92 -0.38 1.71", "Zr -0.26 0.07 3.96", "Zr 0.25 2.39 1.25", "O -2.01 -0.99 3.58", "O 1.24 1.26 2.91", "Zr 0.13 -2.97 1.29"], "next_state_found": {"method": "HSE06", "higher_by_eV": {"HSE06": 0.05}, "net_spin_μB": 0, "structure": "One H lies between the sites, with 1 O at 0.97 Å. One Ta lies on a 7-fold site of Zr, with 7 O at 1.92 to 2.25 Å. Those two atoms are 2.89 Å apart."}}, {"method": "HSE06", "charge": 1, "stable_for_fermi_levels_eV": null, "net_spin_μB": 1, "structure": "One H lies between the sites, with 1 O at 0.98 Å. One Ta lies on a 7-fold site of Zr, with 7 O at 2.06 to 2.20 Å and 1 H at 2.36 Å. Those two atoms are 2.36 Å apart. Its largest moments, in μB, are 0.65 on Ta.", "energy_eV": {"HSE06": -5762.155}, "of_which_Kumagai_Oba_correction_eV": 0.095}, {"method": "HSE06", "charge": 0, "stable_for_fermi_levels_eV": [3.71, 4.9], "net_spin_μB": 0, "structure": "One H lies between the sites, with 1 Ta at 1.74 Å, 6 O at 2.13 to 2.45 Å and 1 Zr at 2.33 Å. One Ta lies on a 7-fold site of Zr, with 1 H at 1.74 Å and 7 O at 1.96 to 2.32 Å. Those two atoms are 1.74 Å apart.", "energy_eV": {"HSE06": -5759.092}, "of_which_Kumagai_Oba_correction_eV": 0, "nearest_atoms": ["H -0.36 0.03 0.80", "Ta 0.36 -0.03 -0.80", "O -1.24 1.06 -1.14", "O -0.65 -1.72 -0.39", "O 1.17 1.48 0.44", "O -0.34 -0.65 -2.72", "O 1.94 -1.10 -1.82", "O -1.34 -0.82 2.58", "O 1.63 -1.08 0.71", "O 1.49 1.52 -2.10", "Zr -0.04 -2.11 1.67", "O -1.75 1.94 1.45", "O 0.66 1.54 3.10", "Zr 2.24 0.43 2.13", "Zr -2.93 0.42 2.18"], "next_state_found": {"method": "HSE06", "higher_by_eV": {"HSE06": 0.08}, "net_spin_μB": 0, "structure": "One H lies between the sites, with 3 Zr at 1.98 to 2.25 Å and 4 O at 2.12 to 2.31 Å. One Ta lies on a 7-fold site of Zr, with 7 O at 1.97 to 2.17 Å. Those two atoms are 4.01 Å apart."}}, {"method": "HSE06", "charge": -1, "stable_for_fermi_levels_eV": [4.9, 5.21], "net_spin_μB": 1, "structure": "One H lies between the sites, with 1 Ta at 1.81 Å, 6 O at 2.15 to 2.53 Å and 1 Zr at 2.18 Å. One Ta lies on a 7-fold site of Zr, with 1 H at 1.81 Å and 7 O at 2.07 to 2.32 Å. Those two atoms are 1.81 Å apart. Its largest moments, in μB, are 0.66 on Ta.", "energy_eV": {"HSE06": -5754.191}, "of_which_Kumagai_Oba_correction_eV": 0.065, "nearest_atoms": ["H -0.35 -0.01 0.83", "Ta 0.35 0.01 -0.83", "O -1.36 1.13 -1.19", "O -0.73 -1.73 -0.39", "O -0.37 -0.60 -2.76", "O 1.08 1.58 0.47", "Zr -0.12 -2.04 1.60", "O -1.44 -0.80 2.59", "O 1.94 -1.11 -1.92", "O 1.63 -1.07 0.68", "O 1.44 1.58 -2.14", "O -1.82 1.97 1.42", "Zr 2.16 0.46 2.10", "O 0.58 1.57 3.10", "Zr -3.00 0.46 2.15"], "next_state_found": {"method": "HSE06", "higher_by_eV": {"HSE06": 0.07}, "net_spin_μB": 1, "structure": "One Ta lies on a 7-fold site of Zr, with 1 H at 1.86 Å and 7 O at 2.12 to 2.22 Å. One H lies between the sites, with 1 Ta at 1.86 Å, 1 Zr at 2.01 Å and 5 O at 2.08 to 2.25 Å. Those two atoms are 1.86 Å apart. Its largest moments, in μB, are 0.64 on Ta."}}, {"method": "HSE06", "charge": -2, "stable_for_fermi_levels_eV": null, "net_spin_μB": 0, "structure": "One Ta lies 0.50 Å from a 7-fold site of Zr, with 1 H at 1.83 Å, 7 O at 2.00 to 2.68 Å and 1 Zr at 2.77 Å. One H lies between the sites, with 1 Ta at 1.83 Å, 1 Zr at 1.99 Å and 2 O at 2.14 to 2.20 Å. Those two atoms are 1.83 Å apart.", "energy_eV": {"HSE06": -5748.876}, "of_which_Kumagai_Oba_correction_eV": 0.245}, {"method": "HSE06", "charge": -3, "stable_for_fermi_levels_eV": null, "net_spin_μB": 1, "structure": "One Ta lies 0.59 Å from a 7-fold site of Zr, with 1 H at 1.82 Å, 6 O at 2.07 to 2.81 Å and 1 Zr at 2.67 Å. One H lies between the sites, with 1 Ta at 1.82 Å, 1 Zr at 1.96 Å and 2 O at 2.15 to 2.25 Å. Those two atoms are 1.82 Å apart. Of the host's other atoms, these have drawn together: Zr–O from 3.77 to 2.88 Å. Its largest moments, in μB, are 0.45 on Ta.", "energy_eV": {"HSE06": -5743.546}, "of_which_Kumagai_Oba_correction_eV": 0.61}, {"method": "HSE06", "charge": -4, "stable_for_fermi_levels_eV": null, "net_spin_μB": 0, "structure": "One Ta lies 0.64 Å from a 7-fold site of Zr, with 1 H at 1.81 Å, 5 O at 2.09 to 2.33 Å and 1 Zr at 2.60 Å. One H lies between the sites, with 1 Ta at 1.81 Å, 1 Zr at 1.95 Å and 1 O at 2.16 Å. Those two atoms are 1.81 Å apart. Of the host's other atoms, these have drawn together: Zr–O from 3.77 to 2.81 Å.", "energy_eV": {"HSE06": -5737.904}, "of_which_Kumagai_Oba_correction_eV": 1.116}], "search": {"charges_tried": [-6, -5, -4, -3, -2, -1, 0, 1, 2, 3], "r2SCAN_relaxations_in_the_small_cell": 591, "r2SCAN_relaxations_in_the_main_cell": 55, "HSE06_relaxations": 29}, "host_crystal": {"lattice": "relaxed in r²SCAN", "primitive_cell_Å": ["5.1540 0.0000 -0.0098", "0.0000 5.2256 0.0000", "-0.8618 0.0000 5.2606"], "atoms_Å": ["Zr 0.9036 0.2201 1.5249", "Zr 3.3885 5.0055 3.7259", "Zr 3.8195 2.8328 1.0956", "Zr 0.4727 2.3927 4.1552", "O -0.1904 3.8812 2.7459", "O 4.4826 1.3444 2.5049", "O 4.0516 1.2684 5.1352", "O 0.2405 3.9572 0.1156", "O 1.6574 0.8734 3.4432", "O 2.6348 4.3522 1.8076", "O 2.2039 3.4861 4.4379", "O 2.0883 1.7394 0.8129"], "static_permittivity_in_r2SCAN_xx_yy_zz": [22.5, 21.0, 16.8], "supercells": {"small": {"atoms": 72, "nearest_image_Å": 9.6}, "main": {"atoms": 144, "nearest_image_Å": 12.5, "matrix": [[-1, -2, -1], [1, -2, 1], [-2, 1, 1]], "k_point": [0.23, -0.23, 0.208]}, "large": {"atoms": 288, "nearest_image_Å": 16}}}, "notes_on_the_results": {"notes_with_values_in_HSE06_unless_they_name_another_method": ["Ta_Zr(+3) has a state in which atoms of the host have joined or left their sites to take the further holes, which isn't counted. It would lie under the less positive charges for a Fermi level below 0.52 eV.", "In HSE06 the host traps a hole by itself, 0.17 eV from the band's edge, so a further one that a defect holds no more than 0.05 eV deeper isn't counted."]}, "run_times": ["search of many r²SCAN relaxations, four at a time, in the small cell, 14 runs (72 to 73 atoms): 732 to 1,674 s each on 16 vCPUs (AMD EPYC).", "r²SCAN relaxation, in the main cell, 56 runs: 39 to 374 s each on 8 vCPUs (AMD EPYC, Intel Xeon).", "HSE06 band edges, in the primitive cell (12 atoms): 15 s on 32 vCPUs (AMD EPYC).", "r²SCAN band edges, in the primitive cell, 2 runs (12 atoms): 4 to 33 s each on 32 vCPUs (AMD EPYC).", "HSE06 relaxation, in the main cell, 30 runs: 6 to 31 s each on one H100.", "r²SCAN relaxation, in the large cell, 6 runs: 4 to 12 s each on one H100.", "PBE0 relaxation, in the main cell, 6 runs: 6 to 15 s each on one H100.", "PBE0 band edges, in the primitive cell (12 atoms): 13 s on 32 vCPUs (AMD EPYC)."]}